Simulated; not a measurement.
{"formula": "Au2SnS3", "space_group": "Cmc2_1", "property": "electronic permittivity and Born charges", "method": {"name": "HSE06 perturbation theory, with the ions held, on the structure from r²SCAN+rVV10", "program": "dft", "known_error": "In our tests of HSE06 on 19 crystals without moments, the electronic permittivity was typically 2% from the measured one, and at worst 35% too low."}, "notes": ["The indices and the reflectance, at normal incidence, hold well below the gap and above the vibrations, and the polarisability is by Clausius and Mossotti's relation. A single permittivity is a mean over directions, and the single index and the reflectance follow from the mean electronic permittivity. The principal indices are listed lowest first, and the birefringence is their spread.", "Tensors have x along a and y in the plane of a and b, and a Born tensor is that of the atom at its site's listed position, with a row for each direction of the field. An element's sites are numbered in the structure's order.", "The structure's stability wasn't tested in HSE06.", "The values leave out spin–orbit coupling.", "The remaining notes are on the crystal's structure and ground state.", "The gap in r²SCAN+rVV10 is typically 20 to 30% too narrow, by our tests."], "caution": "Some of these results are doubtful; see the notes after them.", "values": {"electronic_permittivity": 6.1, "refractive_index": 2.47, "principal_refractive_indices": [2.244, 2.57, 2.58], "birefringence": 0.336, "reflectance_below_the_gap": 0.179, "electronic_polarisability_Å3_per_formula_unit": 22.5, "electronic_permittivity_tensor": [[5.04, 0, 0], [0, 6.65, 0], [0, 0, 6.6]], "born_charges_e": [{"site": "Au", "mean": 0.26, "tensor": [[0.04, -0.01, -0.01], [-0.04, 0.25, 0.09], [-0.01, 0.26, 0.49]]}, {"site": "Sn", "mean": 3.23, "tensor": [[2.55, 0, 0], [0, 3.96, 0.91], [0, -0.8, 3.17]]}, {"site": "S1", "mean": -1.89, "tensor": [[-0.95, 0, 0], [0, -2.24, -0.97], [0, -0.77, -2.48]]}, {"site": "S2", "mean": -0.93, "tensor": [[-0.84, 0.05, 0.03], [0.41, -1.12, -0.11], [0.07, -0.02, -0.83]]}]}, "structure": {"cell": {"a": 11.494, "b": 8.135, "c": 6.391}, "sites": [["Au", "8b", 0.1495, 0.0057, 0], ["Sn", "4a", 0, 0.3532, 0.3381], ["S", "4a", 0, 0.3658, 0.7202], ["S", "8b", 0.1757, 0.2013, 0.2564]], "relaxed_in": "r²SCAN+rVV10", "starting_structure": "a calculated one from the Alexandria database"}, "ground_state": {"method": "r²SCAN+rVV10", "program": "dft", "energy_above_hull_meV_per_atom": 94, "magnetic_order": "none"}, "notes_on_the_results": {"notes": ["Light that passes straight through the layers has indices of 2.570 and 2.580, which differ by 0.010.", "Where the gap without exact exchange is narrow or closed, as it is here, HSE06's electronic permittivity can be far off.", "The remaining notes are on the crystal's structure and ground state.", "The crystal's relaxation moved far from the starting structure.", "Learned potentials relaxed some other structures of this formula and put them higher, and DFT didn't calculate them, so one may still be lower."]}, "run_times": {"this_property": ["HSE06 single point (12 atoms, 36 k-points): 38 s on 16 vCPUs (Intel Xeon).", "HSE06 DFPT permittivity and Born charges with their ground state (12 atoms, 36 k-points, further k-points of its own for the field's response): 4.2 min on 32 vCPUs (Intel Xeon).", "Together these used 2.4 vCPU-hours."]}}